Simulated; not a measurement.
{"formula": "NaTcBr5", "space_group": "C2/c", "property": "Bader charges", "method": {"name": "r²SCAN+rVV10, with Bader's analysis of the density", "program": "our DFT code", "known_error": "In our tests on over 100 crystals, our DFT code's and VASP's mean charges of an element differed by 0.01 e in the median, and by about 0.3 e at most, in perchlorates, where our DFT code's match a calculation with all the electrons."}, "notes": ["Sites are numbered by element in the order of the structure's list, and are given only where an element's atoms differ by 0.05 e or more.", "A Bader charge is not an oxidation state: in a salt it's usually smaller, and in an alloy it also counts how the atoms share the space.", "Our own script averages the atoms' charges, and gives any maximum of the density on a bond between two like atoms of a non-metal or metalloid to those atoms.", "The remaining notes are on the crystal's structure and ground state.", "Without a U, the gap in r²SCAN+rVV10 of a compound with moments on an open d shell can be several times too narrow.", "r²SCAN+rVV10 can choose the wrong magnetic order, or give one to a crystal that really has none."], "caution": "The crystal's structure or ground state is in some doubt; see the notes after the results.", "structure": {"cell": {"a": 7.815, "b": 11.647, "c": 9.187, "beta": 107.39}, "sites": [["Na", "4e", 0, 0.4086, 0.25], ["Tc", "4a", 0, 0, 0], ["Br", "4e", 0, 0.0989, 0.25], ["Br", "8f", 0.1368, 0.1801, 0.626], ["Br", "8f", 0.1945, 0.4164, 0.9658]], "relaxed_in": "r²SCAN+rVV10", "starting_structure": "a calculated one from the Alexandria database"}, "values": {"mean_charges_e": {"Na": 0.89, "Tc": 1.4, "Br": -0.46}, "charges_of_unlike_sites_e": {"Br1": -0.38, "Br2": -0.45, "Br3": -0.5}, "mean_basin_volumes_Å3": {"Na": 10.7, "Tc": 14.0, "Br": 35.0}}, "ground_state": {"method": "r²SCAN+rVV10", "program": "our DFT code", "energy_above_hull_meV_per_atom": 40, "magnetic_order": "antiferromagnetic"}, "notes_on_the_results": {"notes": ["The remaining notes are on the crystal's structure and ground state.", "The crystal's relaxation moved far from the starting structure.", "The crystal's strongest bonds, judged by their lengths, formed layers before its relaxation, and now form a three-dimensional network."]}, "run_times": {"this_property": ["Our DFT code, r²SCAN+rVV10 single point with Bader charges (28 atoms, 48 k-points, spin-polarised): 53 s on 16 vCPUs (Intel Xeon)."]}}